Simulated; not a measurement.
{"fragment": "cyclo[C(CHCH3)CHCHCHCH]", "formula": "C7H8", "face": "CoAl(110)", "about": "Part of a network of reactions for the thermal atomic layer deposition of CoAl on itself. The slab was cut from the crystal at rev-vdW-DF2's lattice (a = 2.839 Å), and is 6.2 Å thick, with its lowest 50% of atoms held and Al and Co outermost. It's the face that NiAl and RhAl have lowest in rev-vdW-DF2, and its surface energy is 5% above that of CoAl's own lowest, (210), at the middle of the film's range of chemical potentials. In rev-vdW-DF2's tests of this slab with Cl, CO and an adatom, a finer k-mesh than the energies' moved an energy of adsorption by up to 0.02 eV (0.8%), a wider cell (where the site was the same) by 0.006 eV (0.3%), and more held layers by 0.04 eV (1.9%), where the percentages are of those energies' mean size. The clean slab has no moment in rev-vdW-DF2, but r²SCAN+rVV10 has a magnetic state that is 41 meV an atom lower, which isn't used.", "method": "Plane-wave PAW DFT. rev-vdW-DF2 made the structures and vibrations, from starts that learned potentials proposed, and r²SCAN+rVV10, optB88-vdW and RPBE are single points on those structures. optB88-vdW is close kin to rev-vdW-DF2, so their agreement shows little, and RPBE has no dispersion, so it binds large fragments too weakly. A star marks what is adsorbed. Each fragment is alone in its cell on a clean face, where a film that grows is crowded and rough. Energies are electronic, with no zero-point energy unless they say so. The slab is Al32Co32, with its lowest 32 atoms held, in a cell of 0.91 nm² by 22.5 Å, with a dipole correction. Its k-mesh is 2×2 shifted for structures and 3×3 shifted for energies, which are extrapolated from a Gaussian smearing of 0.2 eV. Each energy had a search for lower electronic states. rev-vdW-DF2's also tested for a magnet, and the other methods have spin only where it found one. Free molecules and solids were relaxed in rev-vdW-DF2 too, in cells and meshes of their own, and each method has one cutoff for them and the slab. Atoms count as bonded within 1.22 times the sum of their covalent radii plus 0.1 Å, and hollows of different stacking aren't told apart. Wavenumbers are with the slab held still, so by the reduced mass the stretch of a bond to one of its atoms is too low, by up to about half where that atom is much the lighter.", "search": "The learned potential PET-MAD relaxed 112 starts, which were made by docking it at random sites. It then tried 96 changes to the lowest. Another learned potential relaxed 144 more starts. DFT relaxed 5 of the proposed structures.", "known_errors": ["Against 9 binding energies of H, O and small molecules on Ru, Rh and Ir, derived from measurements, the mean absolute error was 0.33 eV (29% of the mean size) in rev-vdW-DF2, 0.49 (43%) in r²SCAN+rVV10, 0.33 (29%) in optB88-vdW and 0.29 (25%) in RPBE. In rev-vdW-DF2, all of them were too strong. RPBE's error is mostly that of NH₃ and two alkanes, which it binds too weakly or not at all. In rev-vdW-DF2, 7 differences between them of over 0.2 eV (0.61 on average) were 25% off, and 100% had the right sign. So rev-vdW-DF2 missed our pass mark (0.2 eV and 25%, with differences under 50% off and 85% right in sign). Trends between faces are barely tested. No measured case had a halogen, a precursor or a large ligand, or was on Mo or a compound.", "A random 75 early fragments were searched again, about three times as hard and from another seed. In rev-vdW-DF2 that found a state over 0.1 eV lower (3% of a mean formation energy) in 6 of them, by at most 0.8 eV. The larger ones among them had had about 50 to 65 starts on PET-MAD, where later ones have 112."], "first_starts_that_became_something_else_on_PET-MAD": {"cyclo[C(CHCH3)CCHCHCH]* + H*": 7, "cyclo[C(CHCH3)CHCCHCH]* + H*": 3, "cyclo[C(CHCH3)CCCHCH]* + 2 H*": 1}, "adsorption_energy_eV": {"reaction": "cyclo[C(CHCH3)CHCHCHCH](g) → cyclo[C(CHCH3)CHCHCHCH]*", "rev-vdW-DF2": -2.4, "r²SCAN+rVV10": -2.82, "optB88-vdW": -2.23, "RPBE": -0.79, "range": "2.03 eV, 99% of their mean size (0.59 eV without RPBE)", "signs": "agree"}, "formation_energy_eV": {"reaction": "7 CH4(g) → cyclo[C(CHCH3)CHCHCHCH]* + 10 H2(g)", "rev-vdW-DF2": 5.87, "r²SCAN+rVV10": 6.53, "optB88-vdW": 5.98, "RPBE": 8.24, "range": "2.37 eV, 36% of their mean size (0.66 eV without RPBE)", "signs": "agree"}, "desorption": {"about": "Whole, by detailed balance with an ideal gas, assuming that every collision sticks with no barrier, on 15 sites a nm². It may react sooner. The adsorbate's atoms vibrate harmonically on a rigid slab, with imaginary modes and those under 50 cm⁻¹ raised to that, which understates the entropy of what is loosely bound.", "°C": [200, 300, 400], "rev-vdW-DF2_zero_point_change_on_adsorbing_eV": 0.0, "free_energy_of_adsorption_at_10_Pa_eV": {"rev-vdW-DF2": [-0.99, -0.69, -0.4], "r²SCAN+rVV10": [-1.4, -1.11, -0.82], "optB88-vdW": [-0.81, -0.52, -0.23], "RPBE": [0.62, 0.92, 1.2]}, "log10_rate_constant_per_s": {"rev-vdW-DF2": [-6.6, -2.2, 0.8], "r²SCAN+rVV10": [-11.0, -5.8, -2.3], "optB88-vdW": [-4.7, -0.7, 2.1], "RPBE": [10.6, 11.9, 12.9], "range": [21.6, 17.7, 15.2], "range_without_RPBE": [6.3, 5.1, 4.4]}}, "in_rev-vdW-DF2": {"bonded": "C to 1 Al; C to 1 Co (×2); C to 1 Al and 1 Co (×2)", "bonds_to_the_slab_Å": {"C7–Al(s)": [2.39], "C8–Co(s)": [2.07], "C10–Co(s)": [2.09], "C10–Al(s)": [2.44], "C12–Co(s)": [2.09], "C12–Al(s)": [2.43], "C14–Co(s)": [2.09]}, "own_bonds_Å": {"C1–C5": 1.49, "C5–C7": 1.36, "C7–C8": 1.49, "C8–C10": 1.44, "C10–C12": 1.51, "C7–C14": 1.48, "C12–C14": 1.44}, "bader_charge_e": -0.87, "bader_charges_e": {"C1": 0.03, "C5": -0.05, "C7": -0.18, "C8": -0.17, "C10": -0.27, "C12": -0.27, "C14": -0.16}, "work_function_eV": {"clean": 5.0, "with_it": 3.98}, "d_band_centre_of_the_bonded_atoms_when_clean_eV": -0.72, "largest_move_of_a_slab_atom_Å": 0.2, "wavenumbers_cm-1": "71 87 122 126 133 202 230 292 358 390 466 574 619 645 725 790 806 819 834 883 912 939 959 991 1004 1039 1073 1169 1225 1248 1268 1322 1344 1358 1410 1422 1589 2912 2958 3018 3031 3038 3039 3062 3078", "poses_and_their_eV_above_it_on_the_structures_mesh": [["C to 1 Al; C to 1 Co (×2); C to 1 Al and 1 Co (×2)", 0.0], ["C to 1 Co (×3); C to 1 Al and 1 Co", 0.06]], "structure_Å": "C1 0.00 0.00 3.17; H2 -0.15 0.02 4.27; H3 0.94 0.52 2.94; H4 -0.83 0.58 2.73; C5 -0.01 -1.41 2.70; H6 -0.96 -1.96 2.81; C7 1.06 -2.13 2.25; C8 1.04 -3.58 1.94; H9 0.29 -4.21 2.43; C10 2.41 -4.02 1.81; H11 2.76 -4.94 2.28; C12 3.29 -2.80 1.82; H13 4.28 -2.85 2.28; C14 2.44 -1.64 1.99; H15 2.81 -0.74 2.48; Al(s) 0.49 -1.73 -0.03; Co(s) 1.42 -4.08 -0.03; Al(s) 3.92 -4.15 -0.10; Co(s) 3.02 -1.81 -0.01"}, "run_times": ["a search for a fragment's poses with the learned potential PET-MAD (79 atoms): 506 s on 16 vCPUs (Intel Xeon).", "relaxations with a learned potential, and not DFT (79 atoms): 18 s on one shared H100.", "rev-vdW-DF2 relaxation of a slab, 6 runs (64 to 79 atoms): 17 to 401 s each on 16 vCPUs (AMD EPYC, Intel Xeon).", "rev-vdW-DF2 single point on a slab, with a search for lower electronic states, 4 runs (64 to 79 atoms): 11 to 267 s each on 16 vCPUs (AMD EPYC).", "r²SCAN+rVV10 single point on a slab, with a search for lower electronic states, 2 runs (64 to 79 atoms): 62 to 93 s each on 16 vCPUs (AMD EPYC).", "optB88-vdW single point on a slab, with a search for lower electronic states, 2 runs (64 to 79 atoms): 23 to 27 s each on 16 vCPUs (AMD EPYC).", "RPBE single point on a slab, with a search for lower electronic states, 2 runs (64 to 79 atoms): 15 to 67 s each on 16 vCPUs (AMD EPYC, Intel Xeon).", "rev-vdW-DF2 force constants of an adsorbate by finite differences in the DFT code, 3 runs (79 atoms): 241 to 251 s each on 16 vCPUs (AMD EPYC)."]}